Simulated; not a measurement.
{"formula": "YInV2O8", "space_group": "I-4m2", "property": "Pockels effect", "method": {"name": "r²SCAN perturbation theory for χ⁽²⁾, the Raman tensors, the Born charges and the vibrations at Γ, in a clamped cell at 0 K and at low optical frequency", "program": "The DFT code, with our own scripts for combining those by Veithen, Gonze and Ghosez's formula", "known_error": "In our tests on ten bulk crystals with gaps over 1.5 eV in r²SCAN, a main entry was typically 16% from the measured one and 0.6 to 1.3 times it, but three or four times off against films of AlN and GaN, and other entries were rougher."}, "notes": ["r is in Voigt's notation, with x, y and z along a, b and c. Symmetry gives the entries that aren't listed, and all change sign in the inverted crystal.", "Each largest value is over all polarisations of the light and directions of the field. The field's sense, which isn't given, is the one that makes r positive, and its parts' signs follow that.", "A field E changes the refractive index n by −n³rE/2.", "The remaining notes are on the crystal's structure and ground state.", "In our tests on thirteen oxides of pentavalent V, the gap in r²SCAN was from 13% narrower than the measured one to 30% wider, and more often wider."], "caution": "The crystal's structure or ground state is in some doubt; see the notes after the results.", "structure": {"cell": {"a": 6.983, "c": 6.282}, "sites": [["Y", "2a", 0, 0, 0], ["In", "2c", 0, 0.5, 0.25], ["V", "2b", 0, 0, 0.5], ["V", "2d", 0, 0.5, 0.75], ["O", "8i", 0.1905, 0, 0.6718], ["O", "8i", 0.3134, 0, 0.0758]], "relaxed_in": "r²SCAN", "starting_structure": "a calculated one from the Alexandria database"}, "values": {"largest_r_pm_per_V": 1.29, "largest_n3r_pm_per_V": 10.4, "largest_n3r_over_the_permittivity_along_the_field_pm_per_V": 0.48, "of_the_largest_r": {"light_polarised": "along a", "field": "along c", "electrons_part_pm_per_V": 0.03, "ions_part_pm_per_V": 1.25, "clamped_permittivity_along_the_field": 22.4, "vibrations_that_give_most": [{"frequency_cm-1": 112, "part_pm_per_V": 2.46, "kinetic_energy": "69% on In and 16% on Y"}, {"frequency_cm-1": 199, "part_pm_per_V": -1.34, "kinetic_energy": "45% on Y, 39% on O and 14% on V"}, {"frequency_cm-1": 768, "part_pm_per_V": 0.8, "kinetic_energy": "60% on O and 40% on V"}]}, "of_the_largest_n3r_over_the_permittivity": {"light_polarised": "at θ = 77° from z and φ = 0° from x", "field": "at θ = 42° from z and φ = 180° from x", "refractive_index": 2.013, "r_pm_per_V": 0.98, "electrons_part_pm_per_V": 0.02, "ions_part_pm_per_V": 0.97, "clamped_permittivity_along_the_field": 16.7, "vibrations_that_give_most": [{"frequency_cm-1": 112, "part_pm_per_V": 1.73, "kinetic_energy": "69% on In and 16% on Y"}, {"frequency_cm-1": 199, "part_pm_per_V": -0.94, "kinetic_energy": "45% on Y, 39% on O and 14% on V"}]}, "r_pm_per_V": {"r13": 1.29, "r51": -0.27}, "electrons_parts_pm_per_V": {"r13": 0.03, "r51": 0.03}, "ions_parts_pm_per_V": {"r13": 1.25, "r51": -0.3}, "refractive_indices_for_light_polarised": {"across c": 2.005, "along c": 2.167}}, "ground_state": {"method": "r²SCAN", "program": "dft", "energy_above_hull_meV_per_atom": 46, "magnetic_order": "none"}, "notes_on_the_results": {"notes": ["The electrons' response keeps r²SCAN's own gap, which is about 3.1 eV on its k-mesh, though a mesh can miss the band edges. The cell is clamped, as above its acoustic resonances, so the part that a piezoelectric strain adds is left out.", "The product n³r is largest for about the same light and field as r.", "The remaining notes are on the crystal's structure and ground state.", "In a separate calculation of its elastic constants at 0 K, a strain lowered the structure's energy, so it came out mechanically unstable. These values are for it undistorted."]}, "run_times": {"this_property": ["r²SCAN DFPT Raman tensors and χ⁽²⁾ with their ground state (12 atoms, 3×3×3 k-mesh, 4×4×4 k-mesh for the density and further k-points of its own for the field's response): 47 s on 16 vCPUs (Intel Xeon).", "r²SCAN DFPT Γ-point phonons, permittivity and Born charges with their ground state (12 atoms, 4×4×4 k-mesh, further k-points of its own for the field's response): 32 s on 16 vCPUs (Intel Xeon).", "Together these used 21 vCPU-minutes."]}}